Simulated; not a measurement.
{"material": "amorphous Ho₀.₇Mg₀.₃O₁.₃₅ on Si₃Ge", "family": "amorphous insulators on silicon, germanium and other cubic channels", "design": {"channel": "Si3Ge", "host": "Ho", "guest": "Mg", "share": 0.3, "nitrogen": 0}, "what": "one cell of amorphous Ho₀.₇Mg₀.₃O₁.₃₅", "formula": "Ho30Mg13O58", "method": "Quenched from the melt with the learned potential PET-MAD, which also gave the vibrations, and relaxed with its cell in r²SCAN (our DFT code). The gap with vibrations is from one snapshot, so its difference from the gap at rest is noisy. A gap is at Γ. It passes over one filled level for every 20 anions, and up to as many empty ones that are spread over fewer than ten atoms. The optical permittivity is from r²SCAN in VASP.", "check_against_measurements": {"summary": "This method failed its check, against internal photoemission from one group on 12 channels and photoemission from seven groups on silicon. Between channels, a change in the insulator's conduction edge over the channel's valence edge was 0.68 eV off (root mean square), where 0.5 was allowed and predicting no change gives 0.70. A change of insulator was 0.69 eV off for electrons, against 0.64, and 0.87 for holes, against 0.92. Without silica, both were about twice as far off as predicting no change. Against internal photoemission, the conduction edges of insulators other than silica lay 0.5 eV too low on silicon, on average, and 0.5 eV too high on germanium. Barriers for holes were 0.7 eV too high on average, and Al₂O₃'s and HfO₂'s on silicon 0.9 to 2.3 eV too high. Nine of the alloy channels weren't compared, SiGe among them. The channel's gap, which the barrier for electrons subtracts, is unchecked, as are the density, the permittivity and the bonds.", "properties": {}}, "known_limit": "Where our DFT code holds a lanthanide's 4f shell in the core, it uses pslibrary's PAW files with an added f projector. That projector was set by agreement with VASP, so a repeat in VASP isn't wholly independent.", "caveats": ["The learned potential treated Ho as Y. DFT has Ho with its 4f shell in the core, so the edges leave out any 4f levels.", "By our own rule, a cell is partly crystallised if its cations' strongest Bragg peak is over half a perfect crystal's. Glassy ones have 0.15 to 0.4 of it, and some lie between.", "The hybrid's gaps of these glasses can miss those of real films by about 2 eV either way. Silica's is 9.9 eV against a measured 8.9 (Afanas'ev and Stesmans, 2000)."], "quench_ps": 13.8, "partly_crystallised": false, "density_g_cm3": 7.221, "optical_permittivity_zz": 3.536, "gap_ev": {"r2scan": 3.596, "hse06": 4.594, "dielectric_dependent_pbe0": 5.618, "dielectric_dependent_pbe0_with_vibrations": 5.495}, "cations": {"Ho": {"anions_around": 6.167, "median_bond_angstrom": 2.278}, "Mg": {"anions_around": 4.538, "median_bond_angstrom": 2.013}}, "largest_force_left_ev_angstrom": 0.025, "structure_from_learned_potential": {"lattice_angstrom": [[11.342, 0.0, 0.0], [0.0, 11.342, 0.0], [0.0, 0.0, 11.342]], "sites_fractional": [["O", 0.9088, 0.6177, 0.1044], ["Ho", 0.844, 0.4691, 0.2085], ["Ho", 0.2223, 0.9914, 0.2805], ["Ho", 0.9442, 0.656, 0.5365], ["O", 0.4431, 0.9205, 0.657], ["O", 0.5931, 0.7581, 0.7568], ["Mg", 0.9428, 0.9765, 0.3105], ["Ho", 0.0658, 0.2469, 0.2605], ["Ho", 0.9348, 0.4174, 0.7213], ["Mg", 0.3277, 0.3085, 0.1745], ["O", 0.1545, 0.0412, 0.6421], ["O", 0.0654, 0.5193, 0.6094], ["Ho", 0.452, 0.3155, 0.557], ["Ho", 0.1828, 0.4522, 0.4637], ["O", 0.7373, 0.3507, 0.0918], ["O", 0.5962, 0.8618, 0.1895], ["O", 0.4077, 0.6519, 0.251], ["O", 0.0814, 0.076, 0.373], ["Ho", 0.5313, 0.0315, 0.236], ["O", 0.3572, 0.5695, 0.8344], ["Ho", 0.352, 0.3552, 0.8745], ["Ho", 0.7005, 0.4429, 0.9274], ["O", 0.5589, 0.4598, 0.6664], ["O", 0.1049, 0.8796, 0.1842], ["O", 0.9691, 0.0549, 0.8999], ["Mg", 0.3074, 0.9963, 0.5708], ["O", 0.5242, 0.3869, 0.9561], ["Mg", 0.4502, 0.7913, 0.1572], ["O", 0.0334, 0.2472, 0.7236], ["Ho", 0.6698, 0.6173, 0.6508], ["O", 0.0073, 0.3517, 0.0977], ["O", 0.0555, 0.8133, 0.9474], ["Ho", 0.2202, 0.8003, 0.0426], ["O", 0.8599, 0.2991, 0.3145], ["Mg", 0.9066, 0.3912, 0.4539], ["O", 0.8347, 0.3066, 0.8501], ["O", 0.5826, 0.0274, 0.4249], ["Ho", 0.0746, 0.9291, 0.7814], ["O", 0.4419, 0.1755, 0.1313], ["Mg", 0.5711, 0.2933, 0.1225], ["O", 0.9794, 0.8104, 0.4322], ["Mg", 0.1174, 0.478, 0.0432], ["Ho", 0.8061, 0.1501, 0.7409], ["O", 0.6654, 0.1613, 0.2277], ["Mg", 0.2628, 0.5515, 0.2347], ["O", 0.7061, 0.5863, 0.27], ["Ho", 0.9336, 0.6626, 0.9188], ["O", 0.8998, 0.9827, 0.683], ["O", 0.8118, 0.8155, 0.9615], ["Ho", 0.3406, 0.7117, 0.4476], ["O", 0.2849, 0.4262, 0.0436], ["O", 0.2145, 0.3882, 0.2828], ["Ho", 0.4076, 0.7765, 0.8051], ["O", 0.1585, 0.6306, 0.1214], ["O", 0.5376, 0.685, 0.4927], ["O", 0.2113, 0.1553, 0.1644], ["O", 0.8411, 0.2674, 0.5766], ["O", 0.8038, 0.5684, 0.8011], ["O", 0.8734, 0.844, 0.2131], ["Ho", 0.7291, 0.7329, 0.1378], ["O", 0.2945, 0.3818, 0.6811], ["O", 0.3082, 0.6895, 0.642], ["O", 0.6071, 0.3497, 0.439], ["O", 0.639, 0.5998, 0.02], ["O", 0.3516, 0.9344, 0.1426], ["Ho", 0.5774, 0.867, 0.529], ["Ho", 0.9441, 0.9369, 0.0566], ["Ho", 0.0214, 0.7066, 0.2593], ["Mg", 0.2102, 0.2061, 0.7093], ["O", 0.3611, 0.1571, 0.607], ["Ho", 0.4541, 0.5503, 0.0412], ["Mg", 0.3985, 0.5344, 0.6617], ["O", 0.0611, 0.3052, 0.4588], ["Ho", 0.5453, 0.5204, 0.3462], ["O", 0.4289, 0.1713, 0.8759], ["Ho", 0.5068, 0.0902, 0.7336], ["O", 0.955, 0.5426, 0.3674], ["O", 0.6756, 0.0244, 0.8018], ["Ho", 0.7139, 0.1767, 0.4169], ["Mg", 0.8134, 0.2142, 0.1659], ["O", 0.1844, 0.6308, 0.3764], ["Ho", 0.755, 0.8603, 0.7871], ["O", 0.8537, 0.0453, 0.4449], ["O", 0.3321, 0.9052, 0.422], ["O", 0.8125, 0.4997, 0.5711], ["O", 0.4027, 0.7369, 0.0018], ["O", 0.6213, 0.2141, 0.6432], ["O", 0.4732, 0.4181, 0.2013], ["Ho", 0.1668, 0.6016, 0.7468], ["O", 0.3789, 0.4884, 0.4806], ["O", 0.9376, 0.0986, 0.1653], ["O", 0.0232, 0.7367, 0.7224], ["Ho", 0.3167, 0.0871, 0.0036], ["Ho", 0.0095, 0.1397, 0.5419], ["Ho", 0.0197, 0.2353, 0.9331], ["O", 0.2048, 0.2167, 0.8922], ["O", 0.7644, 0.7859, 0.5875], ["Mg", 0.8756, 0.9041, 0.5325], ["O", 0.2678, 0.9138, 0.8776], ["O", 0.0538, 0.5026, 0.8753], ["Mg", 0.6935, 0.3655, 0.5919]]}, "structure_after_r2scan": {"lattice_angstrom": [[11.396, 0.228, -0.178], [0.228, 11.178, 0.19], [-0.178, 0.19, 11.189]], "sites_fractional": [["O", 0.9089, 0.6184, 0.1038], ["Ho", 0.842, 0.4684, 0.2034], ["Ho", 0.229, 0.9909, 0.2822], ["Ho", 0.9379, 0.6546, 0.5343], ["O", 0.4345, 0.9325, 0.6717], ["O", 0.5891, 0.7648, 0.7414], ["Mg", 0.962, 0.9597, 0.3102], ["Ho", 0.0719, 0.2516, 0.265], ["Ho", 0.9406, 0.4197, 0.7315], ["Mg", 0.3309, 0.3053, 0.1807], ["O", 0.1524, 0.0406, 0.644], ["O", 0.0642, 0.5184, 0.6103], ["Ho", 0.4576, 0.3221, 0.561], ["Ho", 0.1856, 0.4471, 0.475], ["O", 0.7359, 0.3539, 0.0885], ["O", 0.5992, 0.8636, 0.1773], ["O", 0.4031, 0.6565, 0.2562], ["O", 0.0869, 0.0736, 0.3712], ["Ho", 0.5391, 0.0297, 0.2396], ["O", 0.3591, 0.5713, 0.8411], ["Ho", 0.3469, 0.3529, 0.8769], ["Ho", 0.6934, 0.4444, 0.919], ["O", 0.5647, 0.4626, 0.6751], ["O", 0.1054, 0.8811, 0.1927], ["O", 0.9587, 0.0534, 0.8849], ["Mg", 0.3043, 0.0077, 0.5747], ["O", 0.522, 0.3837, 0.9542], ["Mg", 0.455, 0.7903, 0.1572], ["O", 0.0247, 0.2429, 0.724], ["Ho", 0.6712, 0.618, 0.6461], ["O", 0.009, 0.3606, 0.1031], ["O", 0.0534, 0.815, 0.9517], ["Ho", 0.2196, 0.8009, 0.0491], ["O", 0.864, 0.2964, 0.3128], ["Mg", 0.9066, 0.388, 0.456], ["O", 0.8374, 0.3082, 0.8547], ["O", 0.5908, 0.0265, 0.4314], ["Ho", 0.0698, 0.9246, 0.7782], ["O", 0.443, 0.1739, 0.134], ["Mg", 0.5707, 0.2939, 0.1203], ["O", 0.977, 0.8085, 0.4277], ["Mg", 0.1222, 0.475, 0.0455], ["Ho", 0.8183, 0.1448, 0.7486], ["O", 0.6691, 0.1582, 0.2249], ["Mg", 0.2686, 0.546, 0.2415], ["O", 0.7024, 0.5881, 0.2623], ["Ho", 0.9405, 0.6622, 0.9171], ["O", 0.8974, 0.9796, 0.6679], ["O", 0.8125, 0.8139, 0.9537], ["Ho", 0.3377, 0.7058, 0.4468], ["O", 0.2874, 0.4215, 0.0436], ["O", 0.2207, 0.3818, 0.2926], ["Ho", 0.4023, 0.7813, 0.8075], ["O", 0.1591, 0.6281, 0.1219], ["O", 0.5352, 0.6828, 0.4926], ["O", 0.2141, 0.1561, 0.1682], ["O", 0.8349, 0.2523, 0.5695], ["O", 0.8054, 0.5753, 0.8032], ["O", 0.8735, 0.8454, 0.2043], ["Ho", 0.731, 0.7339, 0.1254], ["O", 0.2885, 0.4027, 0.6818], ["O", 0.3084, 0.6979, 0.6436], ["O", 0.6074, 0.3534, 0.4405], ["O", 0.6332, 0.6005, 0.0125], ["O", 0.3492, 0.9322, 0.1453], ["Ho", 0.5515, 0.8678, 0.5369], ["Ho", 0.9388, 0.9364, 0.0482], ["Ho", 0.0212, 0.698, 0.2565], ["Mg", 0.1978, 0.2011, 0.7165], ["O", 0.3561, 0.1708, 0.6108], ["Ho", 0.4512, 0.5481, 0.0361], ["Mg", 0.405, 0.5414, 0.6686], ["O", 0.064, 0.3027, 0.4633], ["Ho", 0.5483, 0.5255, 0.3449], ["O", 0.4248, 0.1678, 0.8803], ["Ho", 0.5108, 0.0937, 0.7412], ["O", 0.9497, 0.5428, 0.367], ["O", 0.6829, 0.0218, 0.7995], ["Ho", 0.7157, 0.1762, 0.4164], ["Mg", 0.8147, 0.2119, 0.1661], ["O", 0.1819, 0.626, 0.3781], ["Ho", 0.7559, 0.854, 0.7744], ["O", 0.8612, 0.0469, 0.4217], ["O", 0.3507, 0.9075, 0.4315], ["O", 0.8143, 0.4943, 0.5749], ["O", 0.4006, 0.739, 0.003], ["O", 0.6149, 0.2205, 0.6511], ["O", 0.4727, 0.4207, 0.2037], ["Ho", 0.1717, 0.5967, 0.7444], ["O", 0.3814, 0.4963, 0.4815], ["O", 0.9507, 0.1161, 0.1266], ["O", 0.0225, 0.7337, 0.7262], ["Ho", 0.315, 0.087, 0.0078], ["Ho", 0.0043, 0.1332, 0.537], ["Ho", 0.0129, 0.2266, 0.9542], ["O", 0.1975, 0.218, 0.8999], ["O", 0.7641, 0.7799, 0.5797], ["Mg", 0.8599, 0.9046, 0.5167], ["O", 0.258, 0.9127, 0.8803], ["O", 0.0604, 0.5021, 0.8744], ["Mg", 0.6969, 0.3625, 0.5963]]}, "run_times": ["r²SCAN and HSE06 on the channel's crystal in our DFT code (8 atoms): 120 s on 16 vCPUs (Intel Xeon).", "melt, quench and vibrations of the glass with PET-MAD, 6 runs (101 atoms): 1,040 to 2,885 s each on 4 vCPUs (AMD EPYC, Intel Xeon).", "r²SCAN relaxation of the glass in our DFT code, 6 runs (101 atoms): 132 to 506 s each on 16 vCPUs (AMD EPYC, Intel Xeon).", "levels of the glass in our DFT code, once with HSE06 and twice with dielectric-dependent PBE0, 6 runs (101 atoms): 210 to 585 s each on 16 vCPUs (AMD EPYC, Intel Xeon).", "melt and quench of the insulator on the channel with PET-MAD, 10 runs (224 atoms): 573 to 1,198 s each on 16 vCPUs (AMD EPYC, Intel Xeon).", "r²SCAN relaxation of the stack in our DFT code, 10 runs (224 atoms): 198 to 534 s each on 16 vCPUs (AMD EPYC, Intel Xeon)."]}